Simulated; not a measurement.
{"formula": "Sr6YAl(BO3)6", "space_group": "R-3", "property": "band gap's change with temperature", "method": {"name": "the non-adiabatic theory of Allen, Heine and Cardona, with r²SCAN's electrons and harmonic phonons from displaced atoms in a supercell, and a learned potential's thermal expansion", "program": "VASP 6.6.1, with our DFT code for the Born charges, the electronic permittivity and the expansion's effect on the gap; UPET 0.3.1 for the learned potentials; phonopy 4.13.0 to test the phonons; and our own scripts for the force constants, the longest polar waves, Fröhlich's estimate and the expansion", "known_error": "In our tests on tetrahedral group IV, III–V and II–VI semiconductors, 12 slopes near 300 K were typically 12% off measurement, mostly too gentle, and 15 zero-point shifts 40% off (most against the values in Miglio et al., arXiv:2011.12765), mostly too large in size, but other crystals may err far more: in LiH the method missed nearly all of the gap's measured fall from 0 to 300 K."}, "notes": ["Each shift, and each change of the cell, is from the static crystal, whose atoms are at rest. A band edge's shift is positive upward in energy. The edges' wave vectors are the ground state's, and a real or warm crystal may order its valleys otherwise. Excitons, spin–orbit coupling and the phonons' anharmonicity are left out.", "The thermal expansion is by the quasi-harmonic approximation to first order, in the learned potential PET-OMAD, on a structure that the potential relaxed and DFT didn't. Its strains are put on the cell that is given, and DFT gives their effect on the gap.", "Such potentials' expansions are typically 10 to 20% off measurement, and sometimes far more, and they often err on which axis expands more.", "The phonons were calculated in one supercell, of 64 atoms and with one wave vector for its electrons, and interpolated to a mesh of 10×10×10, with a correction for longer polar waves.", "A broadening of the levels by 20 meV leaves the polar phonons' part of the slope unsure by about 20%, and usually too steep.", "Fröhlich's binding, αħω, is what the field of the polar phonons alone would give a carrier at its band edge, and is only for comparison. Its mass is the square of the mean of √m over directions and over the edge's bands, a polar phonon's energy from the edge.", "A band edge's k is in the reciprocal vectors of the cell that is given.", "The gap at 300 K is the ground state's gap plus the shift, so it has that gap's error.", "The remaining notes are on the crystal's structure and ground state.", "The gap in r²SCAN is typically 20 to 30% too narrow, by our tests."], "caution": "Some of these results are doubtful; see the notes after them.", "structure": {"cell": {"a": 12.164, "c": 9.089}, "sites": [["Sr", "18f", 0.042, 0.4725, 0.3045], ["Y", "3a", 0, 0, 0], ["Al", "3b", 0, 0, 0.5], ["B", "18f", 0.0573, 0.1901, 0.244], ["O", "18f", 0.0088, 0.2633, 0.195], ["O", "18f", 0.0312, 0.8701, 0.151], ["O", "18f", 0.0413, 0.1494, 0.3884]], "relaxed_in": "r²SCAN", "starting_structure": "a calculated one from the Materials Cloud three-dimensional crystals database, as copied in the data set Massive Atomic Diversity"}, "values": {"slope_at_300_K_meV_per_K": -1.6, "zero_point_shift_meV": -896, "shift_at_300_K_meV": -1190, "change_from_0_to_300_K_meV": -294, "band_gap_at_300_K_in_r²SCAN_eV": 4.55, "by_vibrations_at_a_fixed_lattice": {"slope_at_300_K_meV_per_K": -1.21, "zero_point_shift_meV": -817, "shift_at_300_K_meV": -1034}, "by_thermal_expansion": {"slope_at_300_K_meV_per_K": -0.38, "zero_point_shift_meV": -79, "shift_at_300_K_meV": -156}, "valence_edge_at_a_fixed_lattice": {"at": "a point near k = (0.67, −0.56, 0.17)", "slope_at_300_K_meV_per_K": 0.67, "zero_point_shift_meV": 542, "shift_at_300_K_meV": 666}, "conduction_edge_at_a_fixed_lattice": {"at": "Γ", "slope_at_300_K_meV_per_K": -0.55, "zero_point_shift_meV": -275, "shift_at_300_K_meV": -369}, "frohlich_coupling": {"hole": 15, "electron": 2.8}, "frohlich_binding_meV": {"hole": 855, "electron": 157}, "frohlich_mass_m_e": {"hole": 16, "electron": 0.52}, "mean_electronic_permittivity": 3.0, "mean_static_permittivity": 10.3, "mean_polar_phonon_meV": 57, "mean_phonon_meV": 60, "rms_displacement_along_one_axis_pm": {"B": {"0 K": 5.2, "300 K": 7.5}, "O": {"0 K": 5.8, "300 K": 8.9}, "Al": {"0 K": 4.4, "300 K": 6.7}, "Sr": {"0 K": 4.0, "300 K": 8.4}, "Y": {"0 K": 3.7, "300 K": 7.4}}, "volume_change_in_a_learned_potential_percent": {"0 K": 0.95, "300 K": 1.82}, "axes_change_at_300_K_in_a_learned_potential_percent": {"a": 0.71, "c": 0.39}}, "ground_state": {"method": "r²SCAN", "program": "our DFT code", "energy_above_hull_meV_per_atom": 0, "band_gap_eV": 5.74, "magnetic_order": "none"}, "notes_on_the_results": {"notes": ["A second learned potential, PET-MAD, gives its own expansion, likewise of a structure that it relaxed, which moves the gap by −80 meV at 0 K and −150 meV at 300 K, with a slope of −0.354 meV/K.", "Halving that mesh moves the shifts at 0 and 300 K by 24 and 9 meV, and the slope by 0.09 meV/K.", "A hole couples so strongly that it may well trap itself, which this theory leaves out.", "The valence edge's shift was taken 0.07 Å⁻¹ from it, at the nearest point that the sums' meshes hold, which makes it less sure.", "In VASP's runs for the vibrations, the gap between the wave vectors of the ground state's edges is 5.74 eV before any shift."]}, "run_times": {"this_property": ["Our DFT code, r²SCAN single point (32 atoms, 3×3×3 k-mesh): 13 s on 4 vCPUs (AMD EPYC).", "Our DFT code, r²SCAN DFPT permittivity and Born charges with their ground state (32 atoms, 3×3×3 k-mesh, further k-points of its own for the field's response): 17 s on 16 vCPUs (AMD EPYC).", "The learned potential PET-OMAD, relaxation, and quasi-harmonic phonons in supercells (32-atom unit cell): 2.8 min on 16 vCPUs (AMD EPYC).", "Our DFT code, r²SCAN single point, 7 runs (32 atoms, 100 k-points): 6 to 11 s each on 16 vCPUs (AMD EPYC), summing to 63 s.", "Our DFT code, r²SCAN single point with band energies, 7 runs (32 atoms, 3×3×3 k-mesh): from 7 s (bands at 16 k-points) to 17 s (bands at 30 k-points) on 16 vCPUs (AMD EPYC), summing to 72 s.", "The learned potential PET-MAD, relaxation, and quasi-harmonic phonons in supercells (32-atom unit cell): 4.5 min on 16 vCPUs (AMD EPYC).", "Our DFT code, r²SCAN single point with band energies (32 atoms, 3×3×3 k-mesh, bands at 1 k-point): 10 s on 4 vCPUs (AMD EPYC)."]}}